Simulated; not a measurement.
{"formula": "Ba2SrSb2", "space_group": "P2_1/c", "property": "surface energy and band edges", "of": {"face": "(1 0 0)", "termination": "Sr, with Sb at 0.08 Å beneath it as cut"}, "method": {"name": "r²SCAN+rVV10 on a slab, with HSE06 for the band edges that are marked so", "program": "dft", "known_error": "In our tests on ten faces, ionisation energies were on average 0.4 eV off in HSE06 and 0.8 in r²SCAN, and up to 1.1 and 1.7 too low (MgO), and seven faces' affinities 0.3 and 0.4 eV off on average, and up to 0.9 and 1.2; the surface energy is untested."}, "notes": ["The band edges are the crystal's own, and leave out the face's states in the gap.", "The cut breaks 5.1 Sr–Sb (3.22 Å) bonds per nm², besides 5.1 Ba–Sr (4.06 Å) contacts, for the two new faces together.", "The slab is bare and stoichiometric. A learned potential (PET-OMat) chose its cut and starting positions, from which r²SCAN+rVV10 relaxed it, with its middle held. A reconstruction may have been missed.", "The values leave out spin–orbit coupling.", "The remaining notes are on the crystal's structure and ground state.", "The gap in r²SCAN+rVV10 is typically 20 to 30% too narrow, by our tests."], "structure": {"cell": {"a": 11.081, "b": 8.969, "c": 8.807, "beta": 94.94}, "sites": [["Ba", "4e", 0.0759, 0.2302, 0.0233], ["Ba", "4e", 0.313, 0.6992, 0.976], ["Sr", "4e", 0.3785, 0.1093, 0.8341], ["Sb", "4e", 0.1241, 0.5616, 0.2409], ["Sb", "4e", 0.3712, 0.0634, 0.2027]], "relaxed_in": "r²SCAN+rVV10", "starting_structure": "a calculated one from the Alexandria database", "slab": {"atoms": 40, "thickness_A": 22.1, "surface_cell": {"a": 8.81, "b": 8.97, "gamma": 90.0}}}, "values": {"surface_energy_J_per_m2": 0.58, "ionisation_energy_eV": 3.64, "electron_affinity_eV": 2.16, "ionisation_energy_hse06_eV": 3.77, "electron_affinity_hse06_eV": 1.98, "gap_at_face_eV": 1.32, "filled_surface_states_above_valence_top_eV": 0.16, "tensile_surface_stress_averaged_over_directions_N_per_m": 0.3, "outer_atoms_move_out_from_slab_middle_A": {"Sr": 0.12}}, "ground_state": {"method": "r²SCAN+rVV10", "program": "dft", "energy_above_hull_meV_per_atom": 50, "magnetic_order": "none"}, "notes_on_the_results": {"notes": ["Another cut of this face gives 0.59 J/m²."]}, "run_times": {"this_property": ["The learned potential PET-OMat, first guess at the structure, which DFT may not use (20 atoms): 8 s on 4 vCPUs (Intel Xeon).", "The learned potential PET-OMat, screening and relaxations of candidate slabs, 4 runs (at most 128 atoms): from 46 s (1 face) to 6.9 min (14 faces) on 16 vCPUs (AMD EPYC), summing to 10 min.", "r²SCAN+rVV10 relaxation in a fixed cell, 7 runs (4 k-points, cell with vacuum): from 10 s (20 atoms, 4 steps) to 1.7 min (40 atoms, 16 steps) on 16 vCPUs, summing to 5.2 min.", "r²SCAN+rVV10 single point, 9 runs: from 10 s (20 atoms, 3×3×3 k-mesh) to 41 s (60 atoms, 6 k-points, cell with vacuum) on 16 vCPUs (AMD EPYC), summing to 2.8 min.", "r²SCAN+rVV10 single point, 4 runs (20 atoms): from 23 s to 27 s (both of those: 4 k-points, cell with vacuum) on 4 vCPUs (AMD EPYC), summing to 97 s.", "r²SCAN+rVV10 single point with band energies, 4 runs: from 10 s (20 atoms, 3×3×3 k-mesh, bands at 1 k-point) to 2.8 min (60 atoms, 6 k-points, bands at 17 k-points, cell with vacuum) on 16 vCPUs (AMD EPYC), summing to 4.7 min.", "r²SCAN+rVV10 single point with band energies (20 atoms, 12 k-points, bands at 1 k-point): 22 s on 4 vCPUs (AMD EPYC).", "HSE06 single point with band energies (20 atoms, 12 k-points, bands at 1 k-point): 27 s on 32 vCPUs (AMD EPYC).", "HSE06 single point, 3 runs (4 k-points, cell with vacuum): from 28 s (20 atoms) to 98 s (40 atoms) on 16 vCPUs (AMD EPYC), summing to 2.8 min.", "Together these used 7.2 vCPU-hours.", "These runs were for 4 cuts of its faces together."]}}